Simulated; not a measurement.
{"formula": "Sc4ZrIn", "space_group": "Pmmm", "property": "a calculation that gave no result", "of": {"calculation": "magnetocrystalline anisotropy", "settings": {"functional": "r2SCAN", "self-consistent": false}}, "method": {"name": "magnetocrystalline anisotropy, for the crystal as relaxed in r²SCAN", "program": "dft"}, "caution": "The crystal's structure or ground state is in some doubt; see the notes after the results.", "structure": {"cell": {"a": 3.296, "b": 4.446, "c": 9.68}, "sites": [["Sc", "2q", 0, 0, 0.3383], ["Sc", "2t", 0.5, 0.5, 0.1624], ["Zr", "1a", 0, 0, 0], ["In", "1h", 0.5, 0.5, 0.5]], "relaxed_in": "r²SCAN", "starting_structure": "a calculated one from the Alexandria database"}, "ground_state": {"method": "r²SCAN", "program": "dft", "energy_above_hull_meV_per_atom": 90, "magnetic_order": "ferrimagnetic"}, "notes_on_the_results": {"notes": ["The anisotropy is not settled, since the spins' response to spin–orbit coupling could not be solved.", "The remaining notes are on the crystal's structure and ground state.", "DFT often gives a metal weak moments that the real one lacks, so this one's may not be real."]}, "run_times": {"this_calculation": ["r²SCAN single point with force-theorem magnetic anisotropy, stopped by an error (6 atoms, 280 k-points, spin-polarised): 50 s on 16 vCPUs (AMD EPYC)."]}}